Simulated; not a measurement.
{"formula": "ZrNiAu", "space_group": "I4mm", "property": "Bader charges", "method": {"name": "r²SCAN, with Bader's analysis of the density", "program": "our DFT code", "known_error": "In our tests on over 100 crystals, our DFT code's and VASP's mean charges of an element differed by 0.01 e in the median, and by about 0.3 e at most, in perchlorates, where our DFT code's match a calculation with all the electrons."}, "notes": ["A Bader charge is not an oxidation state: in a salt it's usually smaller, and in an alloy it also counts how the atoms share the space.", "Our own script averages the atoms' charges, and gives any maximum of the density on a bond between two like atoms of a non-metal or metalloid to those atoms.", "Electrons between the atoms, as in an electride, count as an atom's unless the density has a maximum there.", "The values leave out spin–orbit coupling."], "values": {"mean_charges_e": {"Zr": 1.7, "Ni": -0.57, "Au": -1.13}, "mean_basin_volumes_Å3": {"Zr": 13.0, "Ni": 15.0, "Au": 21.6}}, "structure": {"cell": {"a": 3.406, "c": 8.557}, "sites": [["Zr", "2a", 0, 0, 0], ["Ni", "2a", 0, 0, 0.3483], ["Au", "2a", 0, 0, 0.6777]], "relaxed_in": "r²SCAN", "starting_structure": "a calculated one, made by putting other elements into a structure from the Materials Project or the Crystallography Open Database and relaxing it with the learned potential PET-OMat"}, "ground_state": {"method": "r²SCAN", "program": "our DFT code", "energy_above_hull_meV_per_atom": 39, "magnetic_order": "none"}, "run_times": {"this_property": ["Our DFT code, r²SCAN single point with Bader charges (3 atoms, 4,608 k-points): 30 s on 4 vCPUs (AMD EPYC)."]}}